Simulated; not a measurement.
{"formula": "BaSrNi2P2", "space_group": "P-3m1", "property": "Bader charges", "method": {"name": "r²SCAN, with Bader's analysis of the density", "program": "our DFT code", "known_error": "In our tests on over 100 crystals, our DFT code's and VASP's mean charges of an element differed by 0.01 e in the median, and by about 0.3 e at most, in perchlorates, where our DFT code's match a calculation with all the electrons."}, "notes": ["A Bader charge is not an oxidation state: in a salt it's usually smaller, and in an alloy it also counts how the atoms share the space.", "Our own script averages the atoms' charges, and gives any maximum of the density on a bond between two like atoms of a non-metal or metalloid to those atoms.", "Electrons between the atoms, as in an electride, count as an atom's unless the density has a maximum there."], "caution": "The crystal's structure or ground state is in some doubt; see the notes after the results.", "values": {"mean_charges_e": {"Ba": 1.23, "Sr": 1.39, "Ni": -0.2, "P": -1.11}, "mean_basin_volumes_Å3": {"Ba": 25.5, "Sr": 18.3, "Ni": 16.7, "P": 24.1}}, "structure": {"cell": {"a": 3.937, "c": 9.345}, "sites": [["Ba", "1a", 0, 0, 0], ["Sr", "1b", 0, 0, 0.5], ["Ni", "2d", "1/3", "2/3", 0.2588], ["P", "2d", "1/3", "2/3", 0.7382]], "relaxed_in": "r²SCAN", "starting_structure": "a calculated one from the Alexandria database"}, "ground_state": {"method": "r²SCAN", "program": "our DFT code", "energy_above_hull_meV_per_atom": 109, "magnetic_order": "ferromagnetic", "kind_of_order_is_decided_in_this_method": false}, "notes_on_the_results": {"notes": ["The remaining notes are on the crystal's structure and ground state.", "The magnetic order is undecided, since the lowest states are too close to rank with confidence. DFT often gives a metal weak moments that the real one lacks, so this one's may not be real."]}, "run_times": {"this_property": ["Our DFT code, r²SCAN single point with Bader charges (6 atoms, 882 k-points, spin-polarised): 2.3 min on 4 vCPUs (Intel Xeon)."]}}